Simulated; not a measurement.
{"series": "Exchange of hydroxide, oxide or water for Cl⁻, and a proton, to give Pt(IV) with 1 × chloride, at a net charge of q", "what_changes": "the net charge q, by protons", "about": "These values are gathered from the members' own records, and the series may have further members that aren't given here. A pair of members is compared in the methods that have both. The methods disagree on it if two put it in opposite orders, each by more than any stated margin, and it's otherwise too close to tell if one is within that margin. Signs are counted likewise. A percentage is null where the mean size is within the margin. Agreement between methods doesn't show that they're right.", "quantities": [{"quantity": "log₁₀ K of exchange, with 12 outer waters", "methods_and_checks": ["Single points in def2-TZVPD and SMD water, with any CCSD(T) in a local approximation (DLPNO) and near its basis limit, on B3LYP-D4's structures and vibrations of the lowest forms that a learned potential proposed, at 25 °C. Any CCSD(T) has ωB97M-V's outer waters. All methods share their arrangements, which scatter by about 6 kJ/mol a solute, so small differences between members may be chance. We found too few measured constants of this sort to check it. As a rough guide, this is the check of our binding constants. Against 553 binding constants that were measured, or follow from measured constants, ωB97M-V's values with 12 outer waters were 2.5 powers of ten off on average (50% of their mean size), with a mean error of +1.8."], "members": [{"member": "q = 0", "note": "[Pt(OH)₄(H₂O)₂] + Cl⁻ + H⁺ ⇌ [PtCl(OH)₃(H₂O)₂] + H₂O.", "ωB97M-V": 6.5, "PBE0-D3(BJ)": 6.1, "r²SCAN-D4": 5.1, "CCSD(T)": 8.4}, {"member": "q = −2", "note": "[Pt(OH)₆]²⁻ + Cl⁻ + H⁺ ⇌ [PtCl(OH)₅]²⁻ + H₂O.", "ωB97M-V": 6.3, "PBE0-D3(BJ)": 5.5, "r²SCAN-D4": 4.4, "CCSD(T)": 8.2}], "agreement": {"margin": 0.5, "all methods": {"on_each_member's_sign": {"agree": 2, "disagree": 0}, "on_each_pair's_order": {"agree": 0, "disagree": 0, "too_close_to_tell": 1}}, "PBE0-D3(BJ) against ωB97M-V": {"on_each_member's_sign": {"agree": 2, "disagree": 0}, "on_each_pair's_order": {"agree": 0, "disagree": 0, "too_close_to_tell": 1}, "mean_difference": -0.6, "mean_absolute_difference_as_percent_of_the_mean_size": 9.4, "mean_absolute_difference_in_changes_between_members_as_percent_of_their_mean_size": null}, "r²SCAN-D4 against ωB97M-V": {"on_each_member's_sign": {"agree": 2, "disagree": 0}, "on_each_pair's_order": {"agree": 0, "disagree": 0, "too_close_to_tell": 1}, "mean_difference": -1.65, "mean_absolute_difference_as_percent_of_the_mean_size": 25.8, "mean_absolute_difference_in_changes_between_members_as_percent_of_their_mean_size": null}, "CCSD(T) against ωB97M-V": {"on_each_member's_sign": {"agree": 2, "disagree": 0}, "on_each_pair's_order": {"agree": 0, "disagree": 0, "too_close_to_tell": 1}, "mean_difference": 1.9, "mean_absolute_difference_as_percent_of_the_mean_size": 29.7, "mean_absolute_difference_in_changes_between_members_as_percent_of_their_mean_size": null}}}, {"quantity": "log₁₀ K of exchange, with no outer waters", "methods_and_checks": ["Single points in def2-TZVPD and SMD water, with any CCSD(T) in a local approximation (DLPNO) and near its basis limit, on B3LYP-D4's structures and vibrations of the lowest forms that a learned potential proposed, at 25 °C. Each species' form was chosen by ωB97M-V, allowing for outer waters, and so needn't be its lowest without them, or in another method. We found too few measured constants of this sort to check it. As a rough guide, this is the check of our binding constants. Against 553 binding constants that were measured, or follow from measured constants, ωB97M-V's values with no outer waters were 9.3 powers of ten off on average (185% of their mean size), with a mean error of +9.3."], "members": [{"member": "q = 0", "note": "[Pt(OH)₄(H₂O)₂] + Cl⁻ + H⁺ ⇌ [PtCl(OH)₃(H₂O)₂] + H₂O.", "ωB97M-V": 12.7, "PBE0-D3(BJ)": 16.2, "r²SCAN-D4": 14.9, "LC-ωPBE-D3(BJ)": 15.7, "CCSD(T)": 16.2}, {"member": "q = −2", "note": "[Pt(OH)₆]²⁻ + Cl⁻ + H⁺ ⇌ [PtCl(OH)₅]²⁻ + H₂O.", "ωB97M-V": 14.3, "PBE0-D3(BJ)": 17.7, "r²SCAN-D4": 16.5, "LC-ωPBE-D3(BJ)": 17.2, "CCSD(T)": 17.9}], "agreement": {"margin": 0.5, "all methods": {"on_each_member's_sign": {"agree": 2, "disagree": 0}, "on_each_pair's_order": {"agree": 1, "disagree": 0}}, "PBE0-D3(BJ) against ωB97M-V": {"on_each_member's_sign": {"agree": 2, "disagree": 0}, "on_each_pair's_order": {"agree": 1, "disagree": 0}, "mean_difference": 3.45, "mean_absolute_difference_as_percent_of_the_mean_size": 25.6, "mean_absolute_difference_in_changes_between_members_as_percent_of_their_mean_size": 6.3}, "r²SCAN-D4 against ωB97M-V": {"on_each_member's_sign": {"agree": 2, "disagree": 0}, "on_each_pair's_order": {"agree": 1, "disagree": 0}, "mean_difference": 2.2, "mean_absolute_difference_as_percent_of_the_mean_size": 16.3, "mean_absolute_difference_in_changes_between_members_as_percent_of_their_mean_size": 0.0}, "LC-ωPBE-D3(BJ) against ωB97M-V": {"on_each_member's_sign": {"agree": 2, "disagree": 0}, "on_each_pair's_order": {"agree": 1, "disagree": 0}, "mean_difference": 2.95, "mean_absolute_difference_as_percent_of_the_mean_size": 21.9, "mean_absolute_difference_in_changes_between_members_as_percent_of_their_mean_size": 6.3}, "CCSD(T) against ωB97M-V": {"on_each_member's_sign": {"agree": 2, "disagree": 0}, "on_each_pair's_order": {"agree": 1, "disagree": 0}, "mean_difference": 3.55, "mean_absolute_difference_as_percent_of_the_mean_size": 26.3, "mean_absolute_difference_in_changes_between_members_as_percent_of_their_mean_size": 6.2}}}, {"quantity": "the product's shortest bond from the centre to that ligand, in Å", "methods_and_checks": ["B3LYP-D4 in C-PCM water, with no outer waters. Each species' form was chosen by ωB97M-V, allowing for outer waters, and so needn't be its lowest without them, or in another method."], "members": [{"member": "q = 0", "note": "In [PtCl(OH)₃(H₂O)₂].", "B3LYP-D4": 2.374}, {"member": "q = −2", "note": "In [PtCl(OH)₅]²⁻.", "B3LYP-D4": 2.386}]}]}